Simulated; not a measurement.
{"formula": "YCd2NpO6", "space_group": "R3", "property": "Mössbauer parameters", "of": {"nucleus": "237Np"}, "method": {"name": "r²SCAN", "program": "dft", "known_error": "In our tests its isomer shifts missed 6 measured ones by 6 mm/s on average, of a range of 92."}, "notes": ["The parameters are for atoms at rest. They are calculated with harder PAW data than usual. Velocities are for the γ ray of 59.54 keV. They are calculated without the U, on the structure and in the magnetic order that r²SCAN+U gave. The coupling is eQVzz, for the ground level's tabulated quadrupole moment Q of +3886 mb (Stone, IAEA, INDC(NDS)-0833, 2021).", "The isomer shift is against NpAl₂, from the density at the nucleus by a straight line that is fitted to the measured shifts of 6 sites. So few sites, of which only one is in a metal, make the known error itself unsure. The one of Np(VI) was missed by 16 mm/s when it was left out of the fit. We haven't compared this nucleus's calculated couplings with measured ones.", "Spin–orbit coupling is left out, which can move the gradients at and beside Np. In our tests it moved some heavy elements' by next to nothing, and Bi's in Bi₂Se₃ by over half.", "The gradients are those of the magnetic state, whose order, uneven filling of the orbitals or slight distortion can give a site a gradient or an asymmetry that the structure's symmetry forbids.", "The remaining notes are on the crystal's structure and ground state.", "The ground state's moments on neptunium are the spins alone, without the orbital moments that spin–orbit coupling brings. The real moments on neptunium, and their order, may be quite different, or they may vanish.", "With spin–orbit coupling a gap in r²SCAN+U is usually too narrow, so it needn't be nearer the real one than the gap without.", "r²SCAN+U can choose the wrong magnetic order, or give one to a crystal that really has none."], "caution": "The crystal's structure or ground state is in some doubt; see the notes after the results.", "values": {"sites": {"Np": {"isomer_shift_mm_per_s": -38, "quadrupole_coupling_mm_per_s": null}}}, "structure": {"cell": {"a": 5.706, "c": 15.213}, "sites": [["Y", "3a", 0, 0, 0], ["Cd", "3a", 0, 0, 0.216], ["Cd", "3a", 0, 0, 0.7215], ["Np", "3a", 0, 0, 0.5046], ["O", "9b", 0.0101, 0.3768, 0.7648], ["O", "9b", 0.0205, 0.7193, 0.5952]], "relaxed_in": "r²SCAN+U (U = 1 eV on Np)", "starting_structure": "a calculated one from the Alexandria database"}, "ground_state": {"method": "r²SCAN+U", "program": "dft", "energy_above_hull_meV_per_atom": 74, "magnetic_order": "ferromagnetic", "kind_of_order_is_decided_in_this_method": false}, "notes_on_the_results": {"notes": ["At Np the calculation gives a quadrupole coupling eQVzz of +21.79 mm/s, from Vzz = +11.1 along c and η = 0, with Vzz in 10²¹ V/m².", "No quadrupole coupling is given as a value, since the f shell may be partly filled, and this calculation can't be relied on for which of its orbitals are filled.", "No hyperfine field is given, since at Np it usually comes mostly from the 5f electrons' orbital moment, which needs spin–orbit coupling.", "The remaining notes are on the crystal's structure and ground state.", "The magnetic order is undecided, since the lowest states are too close to rank with confidence.", "The gap depends on the order: in r²SCAN+U and on the same k-points, another state, with opposed spins and no net moment, has a gap that is 0.10 eV wider.", "The electrons with a U may settle in several states, and this is the lowest that a search found in this cell."]}, "run_times": {"this_property": ["r²SCAN single point (10 atoms, 4×4×4 k-mesh, spin-polarised): 34 s on 4 vCPUs (Intel Xeon).", "r²SCAN single point (10 atoms, 320 k-points, spin-polarised): 44 s on 16 vCPUs (Intel Xeon).", "r²SCAN single point with electric field gradients (10 atoms, 320 k-points, spin-polarised, 800 eV cutoff): 57 s on 16 vCPUs (Intel Xeon).", "Together these used 29 vCPU-minutes."]}}